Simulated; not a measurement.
{"formula": "C30H30N2O16Tm2", "space_group": "P-1", "property": "orbital make-up of the electronic states", "method": {"name": "r²SCAN+rVV10, with Löwdin's projections of the states", "program": "our DFT code", "known_error": "In our tests on 61 crystals, our DFT code and VASP agreed within 0.05 eV on a centre and 1 point on a share nine times in ten, but another choice of orbitals often changes a share by 10 to 60% of itself, and typically moves a centre by 0.1 eV, or by 0.3 for an early metal's d and 0.7 for a metal's p."}, "notes": ["Our DFT code projects the states on free atoms' orbitals, made orthogonal by Löwdin's method, and our own script averages over energy, so counts and shares are approximate.", "A shell's centre is the mean energy of the middle 80% of its filled states, over all its element's atoms, and its marks are the means around their 10% and 90% points. Its count includes its share of the bonds, so a formally empty shell has one too.", "What a shell has below the lowest energy that is counted, as in the 2s bands of N, O and F, is left out, so its count can be short.", "Energies are from the valence-band top, and states are counted down to −12 eV. A shell may have gaps between its marks, so its centre is a mean and needn't be a level. Weight in a distant band can pull a mark far out, and the centre too.", "The shares of the highest filled and the lowest empty state are means over any states that are degenerate with them. Those within 0.3 eV can differ, since a flatter band nearby can outweigh that state.", "The rest of the states lies in shells that aren't named, such as most elements' outer s, or in no orbital, as between the atoms. Most metals' empty p shells aren't projected on, so their neighbours' counts and shares take in part of that weight.", "The d shell of Tm is wide enough to take in part of the neighbours' states, so its weight in the filled states can be too high.", "The remaining notes are on the crystal's structure and ground state.", "Tm is calculated as trivalent, with its 4f electrons held in the core, so their moment and levels are left out. Its PAW file is pslibrary's, regenerated with an added f projector that was set by agreement with VASP.", "Tm's empty 4f level may really lie below the conduction band, and narrow the gap.", "The gap in r²SCAN+rVV10 is usually too narrow, unless a real 4f level lies inside it."], "caution": "The crystal's structure or ground state is in some doubt; see the notes after the results.", "structure": {"cell": {"a": 8.422, "b": 10.208, "c": 10.732, "alpha": 61.9, "beta": 70.95, "gamma": 84.23}, "sites": [["N", "2i", 0.117, 0.2242, 0.2917], ["H", "2i", -0.0942, 0.0854, 0.452], ["H", "2i", -0.0453, 0.2328, 0.4827], ["H", "2i", 0.0341, 0.333, 0.8871], ["H", "2i", 0.137, 0.729, 0.6566], ["H", "2i", 0.1437, 0.1713, 0.7339], ["H", "2i", 0.0545, 0.1497, 0.1612], ["H", "2i", 0.0774, 0.4214, 0.609], ["H", "2i", 0.254, 0.6202, 0.9832], ["H", "2i", 0.1592, 0.0208, 0.2849], ["H", "2i", 0.2376, 0.4282, 0.6524], ["H", "2i", 0.3035, 0.9829, 0.8887], ["H", "2i", 0.2734, 0.1788, 0.1215], ["H", "2i", 0.3448, 0.3426, 0.1716], ["H", "2i", 0.4777, 0.7419, 0.7012], ["H", "2i", 0.5221, 0.956, 0.741], ["Tm", "2i", 0.3654, 0.5657, 0.3328], ["C", "2i", -0.0495, 0.2016, 0.3998], ["C", "2i", 0.0169, 0.4066, 0.9362], ["C", "2i", 0.0813, 0.096, 0.8503], ["C", "2i", 0.0898, 0.8937, 0.0855], ["C", "2i", 0.1426, 0.5687, 0.9903], ["C", "2i", 0.1593, 0.4742, 0.9267], ["C", "2i", 0.1705, 0.9908, 0.9358], ["C", "2i", 0.185, 0.7744, 0.1732], ["C", "2i", 0.1531, 0.1385, 0.2104], ["C", "2i", 0.2277, 0.3268, 0.2621], ["C", "2i", 0.3292, 0.4435, 0.8501], ["C", "2i", 0.4569, 0.7523, 0.4527], ["C", "2i", 0.4897, 0.8553, 0.6135], ["C", "2i", 0.479, 0.8806, 0.477], ["C", "2i", 0.5119, 0.9741, 0.6361], ["O", "2i", 0.1121, 0.6872, 0.3106], ["O", "2i", 0.1868, 0.4749, 0.5721], ["O", "2i", 0.203, 0.4022, 0.3296], ["O", "2i", 0.3355, 0.758, 0.1109], ["O", "2i", 0.3435, 0.3662, 0.7826], ["O", "2i", 0.3925, 0.7742, 0.3546], ["O", "2i", 0.4581, 0.496, 0.8504], ["O", "2i", 0.5022, 0.6267, 0.5319]], "relaxed_in": "r²SCAN+rVV10", "starting_structure": "a measured one from the Crystallography Open Database"}, "values": {"filled_shells": {"N 2p": {"electrons_per_atom": 2.9, "centre_eV": -3.94, "lower_mark_eV": -7.1, "upper_mark_eV": -0.1}, "H 1s": {"electrons_per_atom": 0.6, "centre_eV": -5.06, "lower_mark_eV": -8.6, "upper_mark_eV": -2.1}, "Tm 5d": {"electrons_per_atom": 1.1, "centre_eV": -3.65, "lower_mark_eV": -6.9, "upper_mark_eV": -0.8}, "C 2p": {"electrons_per_atom": 2.6, "centre_eV": -4.48, "lower_mark_eV": -8.8, "upper_mark_eV": -0.7}, "O 2p": {"electrons_per_atom": 4.7, "centre_eV": -2.83, "lower_mark_eV": -6.7, "upper_mark_eV": -0.5}}, "shares_within_0.3_eV_of_the_valence_band_top_percent": {"O 2p": 38, "C 2p": 34, "N 2p": 21, "H 1s": 7, "the rest": 1}, "shares_within_0.3_eV_of_the_conduction_band_bottom_percent": {"C 2p": 74, "O 2p": 20, "Tm 5d": 1, "H 1s": 1, "the rest": 3}, "shares_of_the_highest_filled_state_percent": {"N 2p": 31, "O 2p": 29, "C 2p": 28, "H 1s": 10, "the rest": 1}, "shares_of_the_lowest_empty_state_percent": {"C 2p": 74, "O 2p": 20, "Tm 5d": 1, "H 1s": 1, "the rest": 4}}, "ground_state": {"method": "r²SCAN+rVV10", "program": "our DFT code", "energy_above_hull_meV_per_atom": 147, "magnetic_order_without_4f_moments": "none"}, "notes_on_the_results": {"notes": ["The remaining notes are on the crystal's structure and ground state.", "The crystal's relaxation moved far from the starting structure.", "Its volume ends 9% smaller than in the measured structure from which it began."]}, "run_times": {"this_property": ["Our DFT code, r²SCAN+rVV10 single point with density of states (80 atoms, 36 k-points, 7×7×7 k-mesh for the density of states): 8.0 min on 16 vCPUs (AMD EPYC)."]}}